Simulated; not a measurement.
{"formula": "Li2WF6", "space_group": "P4_2/mnm", "property": "effective masses", "method": {"name": "r²SCAN+U without spin–orbit coupling or phonons, as the bare bands' conductivity masses, averaged over each edge's carriers at 300 K", "program": "The DFT code and BoltzTraP2 26.3.1"}, "notes": ["A carrier's mass is the harmonic mean over directions.", "The distance to the next band is the least at one k-point, among the states within 0.1 eV of the edge.", "A density-of-states mass is that of one band with both spins which would hold as many carriers.", "Spin–orbit coupling on its heavy atoms can change the masses markedly.", "The moments are held in their order, which a real crystal may have lost at 300 K. Another order, even of nearly the same energy, can halve or double a heavy mass.", "Values are capped at 50 mₑ. A heavier mass is only rough, and the interpolation's noise can make it far too light.", "These masses can depend strongly on the U, and with the same U two codes differed by a quarter in one of our tests. Real carriers in such a crystal may hop as small polarons, which are left out.", "The remaining notes are on the crystal's structure and ground state.", "The gap in r²SCAN+U may be too narrow, but a U on Mo or W can also open a gap in a crystal that is really a metal.", "The magnetic orders were compared without spin–orbit coupling, which is strong on W, and can change which is lowest.", "r²SCAN+U can choose the wrong magnetic order, or give one to a crystal that really has none."], "caution": "Some of these results are doubtful; see the notes after them.", "structure": {"cell": {"a": 4.64, "c": 9.304}, "sites": [["Li", "4e", 0, 0, 0.3354], ["W", "2a", 0, 0, 0], ["F", "4f", 0.299, 0.299, 0], ["F", "8j", 0.3072, 0.3072, 0.335]], "relaxed_in": "r²SCAN+U (U = 3 eV on W)", "starting_structure": "a calculated one from the Alexandria database"}, "values": {"electron_mass_mₑ": 22, "electron_masses_by_direction_mₑ": {"in the ab plane": 14, "along c": "over 50"}, "electron_density_of_states_mass_mₑ": 14, "effective_density_of_conduction_states_at_300_K_per_cm3": 1.4e+21, "conduction_bottom_at": "M", "distance_to_the_next_conduction_band_of_its_spin_eV": 0.0, "distance_to_the_conduction_bottom_of_the_other_spin_eV": 0.98, "hole_mass_mₑ": 6.4, "hole_masses_by_direction_mₑ": {"in the ab plane": 6.2, "along c": 6.8}, "hole_density_of_states_mass_mₑ": 3.5, "effective_density_of_valence_states_at_300_K_per_cm3": 1.6e+20, "valence_top_at": "Γ", "distance_to_the_next_valence_band_of_its_spin_eV": 0.0, "distance_to_the_valence_top_of_the_other_spin_eV": "over 3"}, "ground_state": {"method": "r²SCAN+U", "program": "dft", "energy_above_hull_meV_per_atom": 0, "magnetic_order": "ferromagnetic", "kind_of_order_is_decided_in_this_method": false}, "notes_on_the_results": {"notes": ["Electrons, whose edge lies at M: 14.5 mₑ in the ab plane and over 6200 along c, with a harmonic mean of 21.7. Their density-of-states mass, that of one band with both spins which would hold as many carriers as all their valleys do, is 14.3 mₑ. Two bands of one spin meet at the edge, to within 5 meV. The other spin's edge lies about 0.98 eV higher.", "Holes, whose edge lies at Γ: 6.25 mₑ in the ab plane and 6.76 along c, with a harmonic mean of 6.41. Their density-of-states mass, that of one band with both spins which would hold as many carriers as all their valleys do, is 3.46 mₑ. At the edge's own wavevector, the next band of its spin lies 0.15 eV lower. Among the states within 0.1 eV of the edge, that vertical distance falls to zero. The other spin's edge lies about 3.57 eV lower.", "The remaining notes are on the crystal's structure and ground state.", "The lowest calculated mixture of competing phases rests on the fitted energy of W, with which that metal's compounds are usually off by 0.1 eV for each of its atoms, and seldom by over 0.3. Alloys and other metal-rich compounds of W are left out in r²SCAN+U, and one of them might lower the mixture.", "The magnetic order is undecided, since the lowest states are too close to rank with confidence.", "The gap depends on the order: in r²SCAN+U and on the same k-points, another state, with opposed spins and no net moment, has a gap that is 0.08 eV wider."], "on_the_method": {"known_error": "We have no test on magnets or on bands as narrow as its electrons' and holes', whose masses depend strongly on the functional and the U, and whose real carriers often hop as small polarons."}}, "run_times": {"this_property": ["r²SCAN+U single point with band energies, 4 runs (18 atoms, 192 k-points, spin-polarised): from 22 s (bands at 109 k-points) to 43 s (bands at 320 k-points) on 16 vCPUs (Intel Xeon), summing to 2.0 min.", "r²SCAN+U single point with band energies (18 atoms, 192 k-points, bands at 3 k-points, spin-polarised): 24 s on 4 vCPUs (Intel Xeon).", "BoltzTraP2, band interpolation and Boltzmann transport (18 atoms, 6 bands, 112 irreducible k-points): 4 s on 4 vCPUs (AMD EPYC).", "Together these used 34 vCPU-minutes."]}}